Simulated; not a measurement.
{"material": "amorphous SiO₂/largely crystalline HfO₂ with an oxide layer of U, at 10.9×10¹⁴ cations/cm²", "family": "thinner and thicker dipole layers between amorphous silica and largely crystalline hafnia", "design": {"dopant": "U", "codopant": null, "share": 50, "cations": 12}, "added_cations_1e14_per_cm2": {"U": 10.88}, "method": "Learned potentials made this structure. NEP89 quenched the two films, and PET-MAD relaxed them, and then, with every mass set to 25 u, melted the middle of the stack at 5000 K, held it at 3200 K for 4.5 ps, cooled it to 1400 K in 9 ps and then to 100 K, and relaxed it. r²SCAN at 500 eV (PAW, Γ point, dipole correction) then relaxed it for up to 12 steps, towards 0.12 eV/Å. Atoms tagged 0 stayed where the potentials put them, and those tagged 2 moved as one body. The undoped stacks' and crystalline oxides' values were calculated beforehand in the DFT code, with the same PAW files. A threshold shift is the vacuum step of a blank, which is the same stack with a layer of HfO₂, less this stack's. The blank's layer has as many cations as this one. What HSE06 adds to the blank is taken from a blank with eight. No cell was tested for whether bonds still join the silica to the hafnia.", "check_against_measurements": "At this dose the method failed its check. With La, Al and Y, mean shifts from the blank were 0.37 V off, where predicting no shift gives 0.29, though the three came out in the measured order. From the stack with no layer, which wasn't the check's zero, they were 0.20 V off. The measured values were interpolated or scaled from other doses, and the other elements and quantities are unchecked at this one. No measured shift was compared for U.", "limits": "There is no silicon channel, gate metal or fixed charge, and the layer was put at the interface by hand. The potentials have no explicit long-range electrostatics. PET-MAD's energies favour large dipoles more than r²SCAN's do, so it probably exaggerates differences between layers. The slab's free faces can set its gap. The melt's height is fixed by an assumed volume for each oxide, which the added thickness mostly repeats.", "note": "This is one small glass. Its step scatters from glass to glass by 0.6 to 1.2 V, depending on the layer, so only the mean of many is a prediction. A state's shares are as the DFT code divides it among the atoms, and another division would give other shares.", "zero_of_the_shifts": "The blank only adds HfO₂ to HfO₂, which should shift nothing, yet its vacuum step lies 0.41 ± 0.05 V from that of the stack with no layer, for an unknown cause. So the zero of these shifts is unsure by about that much, and those from the blank were mostly more negative than the measured ones. This layer's mean shift is negative from the blank and positive from the stack with no layer, so the calculation doesn't show which way it moves a threshold.", "threshold_shift_of_all_cells_V": {"mean": -0.301, "standard_error": 0.068, "cells": 117, "mean_from_the_stack_with_no_layer": 0.096}, "r2SCAN": {"vacuum_step_hafnia_less_silica_eV": -0.491, "slab_gap_eV": 1.114, "highest_filled_state_shares": {"O": 0.95, "Si": 0.0, "Hf": 0.05, "U": 0.0}, "lowest_empty_state_shares": {"O": 0.09, "Si": 0.0, "Hf": 0.0, "U": 0.91}, "threshold_shift_V": -0.908, "largest_force_left_eV_per_angstrom": 1.498, "dopants": {"U": {"effective_coordination_number": 4.28, "oxygen_bond_angstrom": 1.984, "share_of_its_oxygens_on_Si": 0.16, "share_of_its_oxygens_on_Hf": 0.32}}, "Si_O_Si_bridges": 43, "oxygens_on_one_Si": 10, "O_O_bonds": 0}, "structure_from_the_learned_potentials": {"cell_angstrom": [10.5, 10.5, 33.0], "elements": "O Si O O O Si Si Si Si O O Si O O Si O O Si O O O Si O O O O O Si Si Si O O O O O Si O Si O Si O O O Si Si O O O Si Si O O Si O Si O O O O O O Si O O Si O O O O O O Si Hf O O Hf O Hf O Hf O O Hf O Hf O O O O O Hf Hf Hf O O Hf O O O Hf O Hf O Hf O O O O Hf Hf Hf Hf O Hf O O O Hf O O O O O Hf O Hf O O O O Hf O O O O Hf O O O O O Hf O O O O O U O U O O O O O O O O U O O U O O U O U O O O O U O O O O U O U O O O O O O O O U O U O U", "tags": "000101101000011110101101111000110100010111000001100111101000011001010111222211211122221111112221221122221111221112222112212122111112211121222211111111111111111111111111111111111111111111111111", "positions_angstrom": [[9.705, 2.914, 5.48], [5.353, 4.503, 6.89], [2.316, 9.972, 6.004], [6.199, 2.984, 10.499], [0.91, 6.389, 7.82], [0.893, 6.573, 11.685], [6.123, 9.509, 11.446], [0.956, 6.766, 6.221], [1.057, 9.535, 12.149], [6.154, 0.969, 8.086], [7.594, 1.298, 5.918], [10.492, 2.656, 8.63], [0.578, 3.699, 7.534], [7.808, 9.557, 9.366], [4.754, 2.467, 11.103], [1.388, 7.122, 10.231], [1.587, 9.917, 10.643], [9.18, 1.547, 6.256], [5.33, 10.052, 10.197], [6.654, 5.392, 6.511], [0.988, 3.219, 12.024], [4.327, 8.345, 20.817], [1.204, 1.643, 9.008], [9.362, 1.32, 23.308], [4.248, 0.64, 18.862], [2.246, 10.103, 13.131], [10.161, 5.514, 11.542], [7.882, 5.614, 7.516], [3.874, 9.891, 6.541], [2.011, 6.292, 9.006], [10.006, 10.114, 12.26], [6.613, 5.46, 10.759], [5.508, 2.968, 6.373], [2.138, 5.642, 12.313], [10.183, 0.298, 5.907], [0.75, 9.684, 6.47], [4.953, 0.424, 5.838], [7.882, 7.986, 9.556], [9.308, 1.839, 7.855], [3.229, 5.148, 11.19], [9.786, 0.36, 9.971], [0.781, 7.7, 15.272], [0.666, 5.363, 5.398], [6.073, 1.426, 6.52], [3.725, 6.947, 6.703], [9.153, 5.271, 6.672], [5.13, 4.514, 8.512], [2.465, 4.916, 9.764], [10.131, 3.862, 11.428], [10.303, 4.247, 6.213], [4.221, 5.457, 6.246], [9.967, 3.508, 9.868], [0.794, 0.13, 9.421], [8.816, 10.389, 17.536], [6.366, 4.328, 9.627], [3.804, 10.355, 8.105], [2.932, 9.005, 20.377], [2.442, 7.147, 5.767], [4.506, 8.368, 6.466], [0.769, 9.697, 8.103], [0.193, 8.203, 6.004], [5.819, 6.56, 11.621], [4.847, 1.439, 12.311], [7.91, 7.113, 8.167], [4.909, 0.551, 9.055], [5.186, 9.308, 12.692], [7.689, 4.542, 8.738], [4.126, 1.782, 9.773], [3.37, 6.848, 8.3], [2.882, 5.643, 18.07], [9.116, 8.102, 10.658], [8.896, 9.8, 10.801], [0.839, 6.592, 27.164], [0.831, 2.59, 25.596], [0.839, 5.115, 25.78], [4.337, 1.338, 27.176], [9.726, 3.817, 23.913], [2.971, 3.641, 17.736], [2.589, 5.442, 27.596], [0.895, 2.512, 23.392], [2.55, 3.628, 23.876], [6.171, 9.007, 24.043], [6.086, 4.001, 26.07], [6.089, 0.19, 27.602], [0.835, 1.335, 27.176], [7.835, 10.369, 25.782], [6.605, 5.224, 15.385], [8.386, 7.765, 15.727], [4.872, 3.454, 18.624], [2.578, 2.754, 19.642], [7.784, 7.821, 23.364], [4.277, 2.338, 23.451], [7.837, 6.591, 27.166], [4.334, 7.839, 25.588], [0.837, 10.37, 25.774], [9.63, 10.199, 22.18], [2.586, 2.632, 27.55], [7.832, 2.591, 25.59], [6.091, 6.499, 23.652], [2.521, 10.098, 22.196], [6.09, 7.881, 27.544], [7.836, 1.34, 27.174], [4.338, 10.366, 25.787], [2.587, 4.0, 26.074], [2.608, 1.041, 23.744], [4.745, 3.555, 21.712], [0.214, 4.85, 14.217], [8.029, 9.138, 21.866], [6.087, 9.253, 26.072], [9.586, 9.256, 26.06], [4.6, 7.886, 23.542], [0.528, 2.123, 20.015], [0.08, 6.227, 17.344], [4.338, 6.586, 27.171], [2.581, 7.884, 27.541], [9.579, 2.636, 27.552], [7.833, 7.841, 25.581], [0.65, 7.561, 23.462], [3.84, 1.187, 21.62], [9.588, 5.446, 27.594], [4.336, 5.115, 25.781], [8.572, 10.428, 14.718], [9.587, 7.886, 27.531], [9.625, 5.111, 22.085], [4.334, 2.587, 25.591], [2.586, 9.252, 26.066], [4.749, 3.494, 16.185], [1.205, 0.521, 18.894], [9.563, 9.017, 23.966], [0.294, 3.43, 21.581], [6.1, 5.113, 22.193], [9.588, 0.192, 27.592], [6.087, 5.44, 27.594], [5.983, 5.508, 20.034], [2.592, 8.636, 23.816], [7.683, 2.491, 23.509], [2.582, 0.189, 27.595], [4.372, 6.917, 21.706], [7.836, 5.118, 25.779], [0.839, 7.84, 25.577], [6.084, 2.632, 27.545], [9.585, 4.003, 26.075], [5.985, 3.874, 23.965], [0.744, 8.989, 22.037], [4.534, 9.346, 22.151], [7.242, 2.489, 14.248], [9.496, 0.477, 20.297], [4.586, 2.153, 20.079], [7.573, 10.246, 11.767], [9.761, 8.95, 15.998], [5.64, 8.82, 15.204], [9.351, 6.526, 23.603], [0.898, 6.06, 22.281], [6.662, 1.573, 17.612], [0.825, 7.954, 12.504], [2.599, 1.785, 16.928], [6.519, 7.911, 10.806], [0.806, 3.685, 18.33], [8.719, 1.456, 13.527], [7.754, 3.899, 22.053], [10.406, 2.019, 14.357], [5.989, 7.059, 15.4], [3.309, 9.881, 15.806], [6.789, 1.366, 20.348], [1.959, 6.591, 16.57], [7.695, 5.053, 17.965], [7.107, 6.864, 19.437], [5.592, 8.36, 19.832], [9.165, 2.621, 19.121], [3.643, 6.805, 15.619], [1.047, 1.056, 21.751], [7.906, 0.683, 18.984], [3.947, 3.786, 11.624], [2.81, 2.283, 14.057], [2.091, 4.383, 15.988], [6.077, 1.405, 23.353], [9.522, 4.487, 18.144], [9.392, 5.412, 19.974], [2.45, 10.406, 17.533], [8.919, 3.083, 12.199], [4.282, 6.388, 11.129], [0.531, 10.263, 16.117], [1.9, 8.483, 17.689], [8.253, 8.168, 18.91], [7.669, 6.483, 21.669], [6.101, 7.056, 17.378], [6.046, 6.673, 13.171], [6.585, 3.251, 16.318], [8.485, 3.204, 16.433], [1.484, 3.585, 14.08], [5.316, 1.031, 14.973], [4.039, 0.253, 13.969]]}, "structure_after_r2SCAN": {"cell_angstrom": [10.5, 10.5, 33.0], "elements": "O Si O O O Si Si Si Si O O Si O O Si O O Si O O O Si O O O O O Si Si Si O O O O O Si O Si O Si O O O Si Si O O O Si Si O O Si O Si O O O O O O Si O O Si O O O O O O Si Hf O O Hf O Hf O Hf O O Hf O Hf O O O O O Hf Hf Hf O O Hf O O O Hf O Hf O Hf O O O O Hf Hf Hf Hf O Hf O O O Hf O O O O O Hf O Hf O O O O Hf O O O O Hf O O O O O Hf O O O O O U O U O O O O O O O O U O O U O O U O U O O O O U O O O O U O U O O O O O O O O U O U O U", "tags": "000101101000011110101101111000110100010111000001100111101000011001010111222211211122221111112221221122221111221112222112212122111112211121222211111111111111111111111111111111111111111111111111", "positions_angstrom": [[9.705, 2.914, 5.48], [5.353, 4.503, 6.89], [2.316, 9.972, 6.004], [6.2, 2.933, 10.504], [0.91, 6.389, 7.82], [0.946, 6.532, 11.709], [6.139, 9.464, 11.414], [0.956, 6.766, 6.221], [1.023, 9.471, 12.118], [6.154, 0.969, 8.086], [7.594, 1.298, 5.918], [10.492, 2.656, 8.63], [0.578, 3.699, 7.534], [7.81, 9.553, 9.372], [4.755, 2.412, 11.105], [1.404, 7.102, 10.253], [1.549, 9.854, 10.619], [9.18, 1.547, 6.256], [5.318, 10.03, 10.189], [6.654, 5.392, 6.511], [1.058, 3.188, 11.997], [3.824, 7.15, 20.817], [1.204, 1.643, 9.008], [8.896, 0.276, 23.234], [3.935, -0.324, 18.739], [2.192, 10.072, 13.071], [10.211, 5.493, 11.59], [7.882, 5.614, 7.516], [3.874, 9.891, 6.541], [2.011, 6.292, 9.006], [9.966, 9.977, 12.288], [6.619, 5.399, 10.754], [5.508, 2.968, 6.373], [2.201, 5.606, 12.296], [10.183, 0.298, 5.907], [0.75, 9.684, 6.47], [4.953, 0.424, 5.838], [7.904, 7.987, 9.547], [9.308, 1.839, 7.855], [3.242, 5.098, 11.14], [9.782, 0.358, 10.016], [0.312, 7.125, 15.443], [0.666, 5.363, 5.398], [6.073, 1.426, 6.52], [3.725, 6.947, 6.703], [9.153, 5.271, 6.672], [5.13, 4.514, 8.512], [2.445, 4.887, 9.732], [10.176, 3.85, 11.451], [10.303, 4.247, 6.213], [4.221, 5.457, 6.246], [9.979, 3.493, 9.893], [0.772, 0.128, 9.421], [8.608, 9.468, 17.404], [6.368, 4.278, 9.619], [3.804, 10.355, 8.105], [2.416, 7.802, 20.42], [2.442, 7.147, 5.767], [4.506, 8.368, 6.466], [0.769, 9.697, 8.103], [0.193, 8.203, 6.004], [5.8, 6.507, 11.559], [4.749, 1.308, 12.264], [7.91, 7.113, 8.167], [4.909, 0.551, 9.055], [5.201, 9.171, 12.657], [7.689, 4.542, 8.738], [4.117, 1.782, 9.753], [3.37, 6.848, 8.3], [2.613, 4.999, 18.141], [9.132, 8.07, 10.641], [8.903, 9.774, 10.844], [0.371, 5.535, 27.156], [0.362, 1.533, 25.588], [0.37, 4.059, 25.772], [3.869, 0.281, 27.168], [9.265, 2.77, 23.89], [2.636, 2.985, 17.954], [2.12, 4.385, 27.588], [0.457, 1.45, 23.379], [2.086, 2.567, 23.844], [5.697, 7.942, 24.026], [5.618, 2.945, 26.062], [5.621, -0.867, 27.594], [0.367, 0.278, 27.168], [7.367, 9.312, 25.774], [6.308, 4.625, 15.19], [8.026, 7.498, 15.197], [4.469, 2.51, 18.769], [2.222, 1.788, 19.699], [7.333, 6.788, 23.383], [3.82, 1.272, 23.465], [7.369, 5.534, 27.159], [3.865, 6.782, 25.58], [0.369, 9.313, 25.766], [9.147, 9.156, 22.105], [2.117, 1.575, 27.542], [7.364, 1.535, 25.582], [5.66, 5.435, 23.654], [2.068, 8.987, 22.143], [5.621, 6.824, 27.536], [7.368, 0.283, 27.166], [3.87, 9.31, 25.779], [2.119, 2.943, 26.066], [2.161, -0.02, 23.692], [4.299, 2.5, 21.714], [0.412, 4.719, 14.24], [7.565, 8.083, 21.841], [5.618, 8.196, 26.064], [9.118, 8.199, 26.052], [4.151, 6.804, 23.542], [0.198, 1.149, 20.018], [-0.174, 5.327, 17.447], [3.869, 5.529, 27.163], [2.112, 6.827, 27.533], [9.111, 1.579, 27.544], [7.364, 6.784, 25.573], [0.174, 6.545, 23.457], [3.432, 0.089, 21.567], [9.12, 4.39, 27.586], [3.868, 4.058, 25.773], [8.332, 10.416, 14.701], [9.119, 6.83, 27.523], [9.143, 4.074, 22.161], [3.865, 1.531, 25.583], [2.117, 8.196, 26.058], [4.533, 3.102, 16.337], [0.823, -0.317, 18.682], [9.099, 7.992, 23.932], [-0.164, 2.407, 21.577], [5.651, 4.074, 22.186], [9.12, -0.865, 27.584], [5.619, 4.383, 27.587], [5.697, 4.479, 19.983], [2.124, 7.566, 23.78], [7.221, 1.441, 23.501], [2.114, -0.867, 27.587], [3.942, 5.738, 21.72], [7.368, 4.062, 25.771], [0.371, 6.784, 25.57], [5.616, 1.576, 27.537], [9.117, 2.947, 26.067], [5.519, 2.82, 23.94], [0.258, 7.968, 22.014], [4.078, 8.195, 22.11], [7.001, 2.276, 13.851], [9.06, -0.462, 20.205], [4.214, 1.118, 20.113], [7.562, 10.183, 11.775], [9.431, 8.682, 15.351], [5.286, 8.273, 15.265], [8.897, 5.469, 23.672], [0.379, 5.07, 22.219], [6.57, 0.984, 17.388], [0.859, 7.892, 12.566], [2.321, 1.233, 16.904], [6.526, 7.862, 10.782], [0.546, 2.937, 18.523], [8.705, 1.638, 13.72], [7.288, 2.834, 22.028], [10.546, 1.803, 14.187], [5.694, 6.506, 15.332], [3.179, 9.619, 15.522], [6.486, 0.454, 20.122], [1.62, 5.922, 16.634], [7.366, 4.03, 17.745], [6.779, 5.9, 19.474], [5.081, 7.161, 19.811], [8.922, 1.648, 18.878], [3.213, 6.048, 15.514], [0.638, 0.012, 21.679], [7.598, -0.208, 18.767], [3.951, 3.741, 11.627], [2.944, 2.087, 14.047], [1.779, 3.685, 16.134], [5.626, 0.351, 23.3], [9.262, 3.583, 18.052], [8.866, 4.401, 19.87], [2.211, 9.841, 17.336], [8.972, 3.186, 12.297], [4.283, 6.34, 11.023], [0.343, 9.796, 15.758], [1.995, 7.889, 17.492], [7.848, 7.295, 19.046], [7.282, 5.42, 21.7], [5.986, 6.327, 17.254], [5.94, 6.498, 13.128], [6.322, 2.683, 16.157], [8.314, 2.462, 15.933], [1.664, 3.435, 14.028], [5.305, 0.803, 14.99], [4.02, 0.041, 13.904]]}, "run_times": ["melt and quench of 2 cells with the learned potential PET-MAD, 64 runs (192 atoms): 3,184 to 7,906 s each on 4 vCPUs (AMD EPYC, Intel Xeon).", "r²SCAN relaxation, 128 runs (192 atoms): 1,016 to 10,690 s each on 16 vCPUs (AMD EPYC, Intel Xeon).", "HSE06 single point, 4 runs (192 atoms): 844 to 1,442 s each on 16 vCPUs (AMD EPYC)."]}